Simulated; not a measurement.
{"formula": "Bi12SnO20", "space_group": "I23", "property": "point defect", "of": {"defect": "interstitial Sn"}, "method": {"name": "r²SCAN supercell at one k-point, searched from several starting structures in PBEsol, corrected for its size, and set against HSE06's band edges", "program": "VASP 6.6.1, with our DFT code for the band edges and the permittivity, and pydefect 0.10.1 for the correction", "known_error": "This sort of defect wasn't checked systematically, but donors' levels deeper than 0.1 eV were 0.4 eV from measured ones on average, and anion vacancies' 0.6 eV; formation energies were 0.5 eV off for Schottky and Frenkel pairs, nearly all in halides, and a like calculation of neutral oxygen vacancies was 0.8 eV off."}, "notes": ["The band edges are HSE06's, by our DFT code, 3.5 eV apart. Aligned by the mean electrostatic potential, HSE06's valence-band top lies 0.50 eV below r²SCAN's, and its conduction-band bottom 0.20 eV above r²SCAN's, whose gap is 2.82 eV with the supercell's settings. These values leave out spin–orbit coupling, which narrows the ground state's gap by 0.28 eV. Unless it is said below, a deep level stays put while those edges move, so its depth changes by that edge's shift.", "Each charge's spin was chosen in PBEsol, at a k-point that splits degenerate levels, so a higher one may be the true one. Only its likeliest places were calculated, so a lower one may have been missed. Only the nearest neighbours are listed, so longer bonds may be left out.", "The remaining notes are on the crystal's structure and ground state.", "With spin–orbit coupling a gap in r²SCAN is usually too narrow, so it needn't be nearer the real one than the gap without."], "caution": "Some of these results are doubtful; see the notes after them.", "values": {"stable_charges": null, "transition_levels": null, "formation_energy_with_fermi_level_at_valence_band_top_eV": null, "formation_energy_with_fermi_level_in_mid_gap_eV": null}, "structure": {"cell": {"a": 10.26}, "sites": [["Bi", "24f", 0.0153, 0.1767, 0.3198], ["Sn", "2a", 0, 0, 0], ["O", "8c", 0.1888, 0.1888, 0.1888], ["O", "8c", 0.3894, 0.3894, 0.3894], ["O", "24f", 0.0119, 0.3661, 0.7455]], "relaxed_in": "r²SCAN", "starting_structure": "a calculated one from the Materials Cloud three-dimensional crystals database, as copied in the data set Massive Atomic Diversity"}, "ground_state": {"method": "r²SCAN", "program": "our DFT code", "energy_above_hull_meV_per_atom": 16, "magnetic_order": "none"}, "notes_on_the_results": {"notes": ["Charges from +4 to −4 were calculated, in a supercell of 66 atoms whose images lie 10.3 Å apart. There, at one mean-value k-point, away from Γ, VASP relaxed 25 defect structures with PBEsol, and then, with r²SCAN, the best at each charge that the defect held. A relaxation stops, often at its first step in the second functional, once it is predicted to gain under 4 meV more in the first or 8 meV in the second, and that gain is counted. One that runs out of steps may have up to 50 meV left. The size correction (after Kumagai and Oba) uses a static permittivity of 39.", "The defect's levels aren't settled, since at a charge of +4 and −4 the whole cell rearranged. Started from the same rearrangement, the perfect supercell gains nothing that matters in PBEsol, so the rearrangement is the defect's own, and reaches too far for this cell.", "The study goes on without counting those runs of the defect, so none of the numbers below is settled. That leaves no calculated state at a charge of −4, though one there may be stable. It may lie far lower, so any formation energy below may be far too high, and any charge beyond those that were calculated is a guess. As the Fermi level rises through the gap, the defect's charge goes from +4 to +3, then +2, then −2, then −3. (+4/+3) lies 0.91 eV above the valence-band top and 2.61 eV below the conduction-band bottom. (+3/+2) lies 1.17 eV above the valence-band top and 2.35 eV below the conduction-band bottom. (+2/−2) isn't settled: at a charge of +1, its electron might trap itself in so polar a crystal, and no distortion that would trap it was calculated. Whatever that state's energy, the charges +2 and 0 cross 2.92 eV above the valence-band top and 0.60 eV below the conduction-band bottom. The charge of −2 may not be stable at all, since the state at a charge of +1 may lie lower. (−2/−3) lies 3.11 eV above the valence-band top and 0.40 eV below the conduction-band bottom.", "At a charge of +2, it has 4 O at 2.07 to 2.29 Å. At a charge of +3, with one unpaired electron and 62% of the atoms' spin on one Sn and two O, it has 4 O at 2.02 to 2.12 Å. At a charge of +4, it has 4 O at 1.99 to 2.01 Å. At a charge of −2, it has 2 O at 2.24 to 2.28 Å, and one O atom has moved 1.6 Å off its site. At a charge of −3, with one unpaired electron and 65% of the atoms' spin on two Bi and one O, it has 2 O at 2.24 to 2.29 Å, and one O atom has moved 1.7 Å off its site.", "Formation energy, not settled: 2.44 eV with the Fermi level in mid-gap (−3.15 eV at the valence-band top and 2.75 eV at the conduction-band bottom), under the conditions of growth that favour the defect most, with a chemical potential, counted from the element at 0 K, of −1.50 eV for Sn, in equilibrium with elemental Bi and solid Bi₂Sn₂O₇ from OQMD. Under the conditions that favour it least, it costs 2.08 eV more. Where the energy is below zero, the defect would form until it had moved the Fermi level. These energies put the crystal 16 meV per atom above its competing phases of other formulas, which is within the functional's error, so it is taken as level with them, which narrows the chemical potentials' range or fixes them.", "At a charge of +3 the defect can capture an electron from the conduction-band bottom, which frees 2.35 eV. Its luminescence isn't settled, since its levels aren't, so these numbers are only for information. The atoms then move, by 3.6 amu^½ Å in mass-weighted distance, and give 0.67 eV to phonons, so the emission peaks at 1.67 eV. Of that relaxation, 0.28 eV is the correction for the cell's size, mostly for the ions' polarisation beyond it. The motion and its forces are only those within the cell. By the forces that set off that motion, the phonons' mean energy is 53 meV, and so the Huang–Rhys factor is 13. That makes the band 0.45 eV wide at half its height in the cold, and 0.51 eV at 300 K. The two states' parabolas cross 1.0 eV up, which is the classical barrier to capture without light. Any error in HSE06's gap passes into these energies.", "At a charge of +4, +2 and −2 at least one starting structure didn't settle, or rearranged the whole cell, and is left out.", "These further numbers aren't settled. States at a charge of +4 and −4 aren't counted, since the whole cell rearranged. If they are counted, then by r²SCAN's own states, at +4, +3, +2, +1, 0, −1, −2, −3 and −4, (+4/+2) lies 1.69 eV below the conduction-band bottom, (+2/−2) lies 0.70 eV below the conduction-band bottom, (+2/+1) lies 0.25 eV inside the conduction band and the uncounted state at a charge of −4 misses being stable by 1.64 eV. The formation energy in mid-gap is then 2.31 eV, under the conditions of growth that favour the defect most.", "The remaining notes are on the crystal's structure and ground state.", "The ground state's band edges weren't searched for again with spin–orbit coupling, so its gap with that may be too wide.", "Without spin–orbit coupling, a wide gap in r²SCAN of an oxide of Bi is typically within about 10% of the measured edge of absorption."]}, "run_times": {"this_property": ["Our DFT code, r²SCAN single point (33 atoms, 5×5×5 k-mesh): 16 s on 16 vCPUs (AMD EPYC).", "Our DFT code, HSE06 single point with band energies (33 atoms, 3×3×3 k-mesh, bands at 1 k-point): 96 s on 16 vCPUs (AMD EPYC).", "Our DFT code, r²SCAN single point with band energies (33 atoms, 32 k-points, bands at 4 k-points): 24 s on 4 vCPUs (AMD EPYC).", "Our DFT code, r²SCAN DFPT Γ-point phonons, permittivity and Born charges with their ground state (33 atoms, 3×3×3 k-mesh, further k-points of its own for the field's response): 2.4 min on 16 vCPUs (AMD EPYC).", "pydefect, finite-size charge corrections, 32 runs: 2 to 3 s each on 4 vCPUs, summing to 83 s.", "Its runs, timed or not, include those on the perfect crystal, and any on an element, but not those behind its hull of competing phases."]}}